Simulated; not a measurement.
{"formula": "Ba3NBr3", "space_group": "C2/m", "property": "spin–orbit splittings at the band edges", "method": {"name": "r²SCAN with spin–orbit coupling", "program": "dft", "known_error": "In our tests on 11 semiconductors with no atom heavier than tellurium, r²SCAN's split-off energies were typically 5% under the measured ones (in Carrier and Wei, arXiv:cond-mat/0403409), while its gaps are usually too narrow, and its spin splittings have had only one test against measurement (Sakano et al., arXiv:1205.3005)."}, "notes": ["The bands, and so the gap, were made self-consistent with spin–orbit coupling, with no atom moved.", "The crystal has an inversion, which with time reversal keeps every level twofold, so no band's spins are split.", "Coordinates of k are in the reciprocal axes of the conventional cell.", "The remaining notes are on the crystal's structure and ground state.", "The gap in r²SCAN+rVV10 is typically 20 to 30% too narrow, by our tests."], "structure": {"cell": {"a": 9.061, "b": 13.647, "c": 8.1, "beta": 101.88}, "sites": [["Ba", "4i", 0.1044, 0, 0.3297], ["Ba", "8j", 0.2042, 0.3563, 0.2245], ["N", "4i", 0.174, 0, 0.6506], ["Br", "4g", 0, 0.166, 0], ["Br", "4h", 0, 0.2557, 0.5], ["Br", "4i", 0.3895, 0, 0.1463]], "relaxed_in": "r²SCAN+rVV10", "starting_structure": "a calculated one from the Open Quantum Materials Database"}, "values": {"r²SCAN_gap_without_the_coupling_eV": 1.97, "r²SCAN_gap_with_the_coupling_eV": 1.96, "valence_top_at": "zone-boundary point k = (0, 1, 0.5)", "conduction_bottom_at": "Γ", "valence_spin_splitting_meV": 0, "valence_spin_splitting_coefficient_α_eV_Å": 0, "conduction_spin_splitting_meV": 0, "conduction_spin_splitting_coefficient_α_eV_Å": 0}, "ground_state": {"method": "r²SCAN+rVV10", "program": "dft", "energy_above_hull_meV_per_atom": 7, "magnetic_order": "none"}, "notes_on_the_results": {"notes": ["Without the coupling, neither edge is a threefold level that lies clear of the other bands, so no split-off energy is given."]}, "run_times": {"this_property": ["r²SCAN single point (14 atoms, 3×3×3 k-mesh): 13 s on 4 vCPUs (Intel Xeon).", "r²SCAN single point (14 atoms, 96 k-points): 10 s on 16 vCPUs (Intel Xeon).", "r²SCAN single point with band energies, 2 runs (14 atoms, 3×3×3 k-mesh): 11 s (bands at 27 k-points) and 21 s (bands at 76 k-points) on 16 vCPUs (Intel Xeon).", "r²SCAN+SOC single point with band energies (14 atoms, 3×3×3 k-mesh, with a search for the band edges over many further k-points): 27 s on 16 vCPUs (Intel Xeon).", "Together these used 19 vCPU-minutes."]}}